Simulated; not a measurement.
{"formula": "Mn3VO8", "space_group": "Cmc2_1", "property": "Bader charges", "method": {"name": "r²SCAN+U (U = 1.7 eV on Mn and 1 eV on V), with Bader's analysis of the density", "program": "our DFT code", "known_error": "In our tests on over 100 crystals, our DFT code's and VASP's mean charges of an element differed by 0.01 e in the median, and by about 0.3 e at most, in perchlorates, where our DFT code's match a calculation with all the electrons."}, "notes": ["Sites are numbered by element in the order of the structure's list, and are given only where an element's atoms differ by 0.05 e or more.", "A Bader charge is not an oxidation state: in a salt it's usually smaller, and in an alloy it also counts how the atoms share the space.", "Our own script averages the atoms' charges, and gives any maximum of the density on a bond between two like atoms of a non-metal or metalloid to those atoms.", "The remaining notes are on the crystal's structure and ground state.", "In our tests on oxides, the gap in r²SCAN with a U missed measured ones by 0.5 eV on average, and was about as often too wide as too narrow.", "r²SCAN+U can choose the wrong magnetic order, or give one to a crystal that really has none.", "With a U, an order of the d orbitals can distort a crystal far more than it really does."], "caution": "The crystal's structure or ground state is in some doubt; see the notes after the results.", "values": {"mean_charges_e": {"Mn": 2.0, "V": 2.25, "O": -1.03}, "charges_of_unlike_sites_e": {"O1": -1.01, "O2": -1.07, "O3": -1.0, "O4": -1.0, "O5": -0.99, "O6": -1.09}, "mean_basin_volumes_Å3": {"Mn": 6.7, "V": 6.9, "O": 12.0}}, "structure": {"cell": {"a": 5.672, "b": 9.836, "c": 8.81}, "sites": [["Mn", "4a", 0, 0.1667, 0], ["Mn", "8b", 0.2478, 0.4148, 0.0019], ["V", "4a", 0, 0.3347, 0.7199], ["O", "4a", 0, 0.0015, 0.3967], ["O", "4a", 0, 0.169, 0.6137], ["O", "4a", 0, 0.3316, 0.1114], ["O", "4a", 0, 0.4789, 0.8781], ["O", "8b", 0.2192, 0.26, 0.8765], ["O", "8b", 0.2481, 0.4169, 0.6141]], "relaxed_in": "r²SCAN+U (U = 1.7 eV on Mn and 1 eV on V)", "starting_structure": "a calculated one from the Materials Project"}, "ground_state": {"method": "r²SCAN+U", "program": "our DFT code", "energy_above_hull_meV_per_atom": 75, "magnetic_order": "antiferromagnetic"}, "notes_on_the_results": {"notes": ["The remaining notes are on the crystal's structure and ground state.", "The crystal's structure is within 0.1 Å of space group P6_3mc.", "The crystal's relaxation began in space group P6_3mc with 24 atoms in the primitive cell, and didn't keep that symmetry.", "Learned potentials relaxed some other structures of this formula and put them higher, and DFT didn't calculate them, so one may still be lower."]}, "run_times": {"this_property": ["Our DFT code, r²SCAN+U single point with Bader charges (48 atoms, 90 k-points, spin-polarised): 3.7 min on 16 vCPUs (AMD EPYC)."]}}